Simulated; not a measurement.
{"formula": "Au6Ge2Sb", "space_group": "C2/m", "property": "Mössbauer parameters", "of": {"nucleus": "197Au"}, "method": {"name": "r²SCAN", "program": "dft", "known_error": "Those of linear gold(I) were 11 to 38% too small, and those of square-planar gold(III) up to 1.9 mm/s off, most of all where the measured one is near zero."}, "notes": ["Spin–orbit coupling is left out, which can move the gradients at and beside Au and Sb. In our tests it moved some heavy elements' by next to nothing, and Bi's in Bi₂Se₃ by over half.", "The line was fitted to shifts from −1.47 to +2.45 mm/s, so one outside that range may be further off."], "values": {"sites": {"Au1": {"isomer_shift_mm_per_s": null, "quadrupole_splitting_mm_per_s": -0.67, "Vzz_1e21_V_per_m2": -5.98, "asymmetry": 0.57, "Vzz_axis": "along c (along its bonds to Au and Sb)"}, "Au2": {"isomer_shift_mm_per_s": null, "quadrupole_splitting_mm_per_s": -0.68, "Vzz_1e21_V_per_m2": -6.26, "asymmetry": 0.42, "Vzz_axis": "towards a neighbouring Ge"}, "Au3": {"isomer_shift_mm_per_s": null, "quadrupole_splitting_mm_per_s": -0.43, "Vzz_1e21_V_per_m2": -4.07, "asymmetry": 0.07, "Vzz_axis": "at 24° to its shortest bond (to Ge)"}}}, "structure": {"cell": {"a": 11.836, "b": 3.752, "c": 8.207, "beta": 99.94}, "sites": [["Au", "4i", 0.0143, 0, 0.6684], ["Au", "4i", 0.303, 0, 0.3012], ["Au", "4i", 0.3216, 0, 0.9417], ["Ge", "4i", 0.3565, 0, 0.6217], ["Sb", "2a", 0, 0, 0]], "relaxed_in": "r²SCAN", "starting_structure": "a calculated one from the Alexandria database"}, "ground_state": {"method": "r²SCAN", "program": "dft", "energy_above_hull_meV_per_atom": 89, "magnetic_order": "none"}, "notes_on_the_results": {"notes": ["The parameters are for atoms at rest. Velocities are for the γ ray of 77.3 keV. The splitting has the sign of eQVzz, for the ground level's tabulated quadrupole moment Q of +547 mb (Stone, IAEA, INDC(NDS)-0833, 2021). A site's number counts its element's sites in the structure's order.", "At Au1 the isomer shift comes out as +3.63 mm/s.", "At Au2 the isomer shift comes out as +2.79 mm/s.", "At Au3 the isomer shift comes out as +2.58 mm/s.", "By Löwdin's projections in the DFT code, Au1's d orbitals hold 9.63 electrons, and dxy + dx²−y² − (dxz + dyz)/2 − dz² is 0.00, with z along the axis of Vzz; Au2's d orbitals hold 9.66 electrons, and dxy + dx²−y² − (dxz + dyz)/2 − dz² is +0.04, with z along the axis of Vzz; Au3's d orbitals hold 9.67 electrons, and dxy + dx²−y² − (dxz + dyz)/2 − dz² is 0.00, with z along the axis of Vzz. These counts move charge from anions to cations, so they compare only between sites with like neighbours, and to about 0.03 electron. A positive imbalance makes Vzz more positive, but uneven p orbitals, which aren't counted, often outweigh it.", "The isomer shift is against a source in Pt, from the density at the nucleus by a straight line that is fitted to the measured shifts of 12 sites. It misses those by nearly a fifth of their range, so the shift isn't given as a value."]}, "run_times": {"this_property": ["r²SCAN single point with electric field gradients (9 atoms, 2,400 k-points): 1.9 min on 16 vCPUs (Intel Xeon).", "r²SCAN single point with electric field gradients on a coarser k-mesh as a check (9 atoms, 1,152 k-points): 1.7 min on 4 vCPUs (Intel Xeon).", "r²SCAN single point (9 atoms, 540 k-points): 17 s on 16 vCPUs (AMD EPYC).", "Together these used 41 vCPU-minutes."]}}